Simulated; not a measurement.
{"formula": "Zr8Co2Rh", "space_group": "C2/m", "property": "optical response and colour of a metal", "method": {"name": "r²SCAN", "program": "dft", "known_error": "In our tests on 21 metals, its reflectance near 633 nm missed the measured one by 4 percentage points in the median, but by 19 to 28 in copper, TiN and AuAl₂, and in an earlier test by 38 in VN."}, "notes": ["The spectrum is that of independent particles, without local fields or spin–orbit coupling. The free electrons' damping isn't calculated, but taken as 0.1 eV. The transitions between bands are smeared by 0.1 eV, and their lifetimes, which would smooth peaks and dips, are left out.", "A reflectance is a flat surface's at normal incidence, and the colour is that of its mirror reflection in daylight. They and ε are means over polarisations. The film is free-standing and has that mean ε, and the sunlight is AM1.5G. The sphere is far smaller than the wavelength, and a value for a range is a mean over photon energy.", "The lowest plasmon is taken as the first energy at which ε₁ rises through zero with an ε₂ under 2, or under 5 if that zero is sharp. The strongest peak of energy loss can lie far higher. Over 8 eV ε₁ often grazes zero, so the plasmon can be many eV wide, and another zero could have counted. Its energy hasn't been tested against measurement.", "The remaining notes are on the crystal's structure and ground state.", "r²SCAN puts the magnetic metals Cr, Fe and Co too low in energy beside many of their compounds, so one that has been made can seem unstable, most of all where that element is among its competing phases."], "structure": {"cell": {"a": 16.637, "b": 4.648, "c": 5.999, "beta": 110.15}, "sites": [["Zr", "4i", 0.0927, 0, 0.4782], ["Zr", "4i", 0.1777, 0, 0.0135], ["Zr", "4i", 0.2997, 0, 0.6535], ["Zr", "4i", 0.4686, 0, 0.2234], ["Co", "4i", 0.3312, 0, 0.2624], ["Rh", "2a", 0, 0, 0]], "relaxed_in": "r²SCAN", "starting_structure": "a calculated one from the Alexandria database"}, "values": {"unscreened_plasma_energy_of_free_electrons_eV": 2.29, "least_unscreened_plasma_energy_over_polarisations_eV": 2.03, "polarisation_of_plasmon_and_onset": "in the direction in which the crystal conducts best", "lowest_plasmon_eV": 16.26, "interband_onset_eV": null, "reflectance_percent": {"450 nm": 54, "550 nm": 54, "633 nm": 56, "650 nm": 57}, "permittivity_at_633_nm": {"ε1": 0.79, "ε2": 24}, "interband_ε2": {"0.5 eV": 66, "0.75 eV": 59, "1 eV": 46, "1.25 eV": 39, "1.5 eV": 34, "2 eV": 24, "3 eV": 19, "5 eV": 10}, "colour_CIELAB": {"L*": 79, "a*": 1, "b*": 0, "C*": 1}, "sunlight_absorbed_by_an_opaque_piece_percent": 41, "daylight_through_a_10_nm_film_percent": 19, "width_of_hyperbolic_range_eV": 0.0, "absorption_of_a_small_sphere_in_water_um2_per_um3": {"400 to 700 nm": 12, "700 to 1350 nm": 3.9}, "mean_interband_ε2_from_800_to_2500_nm": 48}, "ground_state": {"method": "r²SCAN", "program": "dft", "energy_above_hull_meV_per_atom": 66, "magnetic_order": "none"}, "notes_on_the_results": {"notes": ["The free electrons' plasma energy is 2.29 eV (2.5 at 31° from c, 2.3 along b and 2.0 at 52° from a). The plasmon is given for light polarised in the direction in which the crystal conducts best. That polarisation's ε₁ first rises through zero at 0.38 eV, but with an ε₂ of 92 that is too damped to count as a plasmon. The lowest zero that is sharp, or has little loss, is the plasmon at 16.26 eV.", "For light polarised in the direction in which the crystal conducts best, the ε₂ of the transitions between bands is already over 1 at 0.3 eV, the lowest energy that is looked at, so no onset is given. A clear window, in which it stays under 1 just above the plasmon, is looked for only where the plasmon lies under 5 eV.", "At 633 nm, by axis, ε is −2.5 + 25i along b, 0.57 + 23i at 24° from c and 4.3 + 24i at 44° from a. Depending on the polarisation, the reflectance runs from 54 to 59%, a contrast of 5 points.", "The absorption of a small sphere of it in water has no strong, clear peak between 0.5 and 5 eV, but rises to 51 μm² per μm³ by 5 eV. The sphere's plasmon needs ε₁ near −3.5 and a small ε₂.", "From 1.34 eV to 2.14 eV, ε₁ is negative for one polarisation and positive for another, and that is the widest of several such stretches. But to count as hyperbolic it has to be larger in size than ε₂ in both, and no such range is 0.05 eV wide. Within that stretch it comes nearest at 1.96 eV, where ε is −2.5 + 25i along b and 4.3 + 24i at 44° from a."]}, "run_times": {"this_property": ["r²SCAN single point with independent-particle optics (11 atoms, 336 k-points, 168-point k-mesh for the optics, 193 bands, k·p interpolation between the k-points): 42 s on 16 vCPUs (AMD EPYC)."]}}